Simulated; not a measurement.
{"formula": "ScVCu4Zn2", "space_group": "P4/mmm", "property": "electric field gradients and quadrupole couplings", "method": {"name": "r²SCAN", "program": "dft", "known_error": "In our tests on 74 crystals, none a known magnet or with a U, 83 quadrupole couplings lay typically 10% from the measured ones, but small ones can be far off, and in four salts with nearly degenerate d orbitals Fe's Mössbauer splittings were mostly 1.6 to 3 times too large."}, "notes": ["The gradients are for atoms at rest. Vzz is the tensor's principal value of largest size. A coupling is the size of eQVzz/h, for the isotope's tabulated quadrupole moment Q (Stone, IAEA, INDC(NDS)-0833, 2021). A site's number counts its element's sites in the structure's order.", "The gradients are those of the magnetic state, whose order, uneven filling of the orbitals or slight distortion can give a site a gradient or an asymmetry that the structure's symmetry forbids. Where it makes a site's atoms differ, the largest is given. An NQR line leaves out the hyperfine field of that order, which would split it."], "caution": "Some of these results are doubtful; see the notes after them.", "structure": {"cell": {"a": 4.253, "c": 5.958}, "sites": [["Sc", "1a", 0, 0, 0], ["V", "1d", 0.5, 0.5, 0.5], ["Cu", "4i", 0, 0.5, 0.2689], ["Zn", "1b", 0, 0, 0.5], ["Zn", "1c", 0.5, 0.5, 0]], "relaxed_in": "r²SCAN", "starting_structure": "a calculated one from the Open Quantum Materials Database"}, "values": {"sites": {"Sc": {"Vzz_1e21_V_per_m2": -0.24, "asymmetry": 0.0, "isotope": "45Sc", "quadrupole_coupling_size_MHz": 1.29, "highest_NQR_line_MHz": 0.277}, "V": {"Vzz_1e21_V_per_m2": -0.53, "asymmetry": 0.0, "isotope": "51V", "quadrupole_coupling_size_MHz": 0.671, "highest_NQR_line_MHz": 0.144}, "Cu": {"Vzz_1e21_V_per_m2": -0.78, "asymmetry": 0.71, "Vzz_axis": "at right angles to c", "isotope": "63Cu", "quadrupole_coupling_size_MHz": 4.17, "highest_NQR_line_MHz": 2.25}, "Zn1": {"Vzz_1e21_V_per_m2": 1.27, "asymmetry": 0.0, "isotope": "67Zn", "quadrupole_coupling_size_MHz": 3.74, "highest_NQR_line_MHz": 1.12}, "Zn2": {"Vzz_1e21_V_per_m2": -0.91, "asymmetry": 0.0, "isotope": "67Zn", "quadrupole_coupling_size_MHz": 2.69, "highest_NQR_line_MHz": 0.806}}}, "ground_state": {"method": "r²SCAN", "program": "dft", "energy_above_hull_meV_per_atom": 71, "magnetic_order": "antiferromagnetic"}, "notes_on_the_results": {"notes": ["By Löwdin's projections, Cu's d orbitals hold 9.72 electrons, and dxy + dx²−y² − (dxz + dyz)/2 − dz² is +0.01, with z along the axis of Vzz. These counts move charge from anions to cations, so they compare only between sites with like neighbours, and to about 0.03 electron. A positive imbalance makes Vzz more positive, but uneven p orbitals, which aren't counted, often outweigh it.", "At Sc, V, Zn1 and Zn2, a coarser mesh of k-points may change the gradient by up to a quarter, or by 0.04 × 10²¹ V/m² where it is small.", "The remaining notes are on the crystal's structure and ground state.", "Only some starts reach its moments, and DFT often gives such a metal moments that the real one lacks, so this one's may not be real."]}, "run_times": {"this_property": ["r²SCAN single point with electric field gradients, 2 runs (16 atoms, spin-polarised): 70 s (432 k-points) and 1.8 min (864 k-points) on 16 vCPUs (Intel Xeon).", "r²SCAN single point (16 atoms, 432 k-points, spin-polarised): 81 s on 16 vCPUs (Intel Xeon).", "Together these used 69 vCPU-minutes."]}}